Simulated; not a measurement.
{"formula": "Y5ZrAs6", "space_group": "C2/m", "property": "electric field gradients and quadrupole couplings", "method": {"name": "r²SCAN", "program": "our DFT code", "known_error": "In our tests on 74 crystals, 83 quadrupole couplings of various elements lay typically 10% from the measured ones, and within 25% four times in five, though small ones can be far off."}, "notes": ["The gradients are for atoms at rest. Vzz is the tensor's principal value of largest size. A coupling is the size of eQVzz/h, for the isotope's tabulated quadrupole moment Q (Stone, IAEA, INDC(NDS)-0833, 2021). A site's number counts its element's sites in the structure's order."], "caution": "Some of these results are doubtful; see the notes after them.", "structure": {"cell": {"a": 7.047, "b": 12.194, "c": 7.043, "beta": 109.53}, "sites": [["Y", "2a", 0, 0, 0], ["Y", "4g", 0, 0.3312, 0], ["Y", "4h", 0, 0.166, 0.5], ["Zr", "2d", 0, 0.5, 0.5], ["As", "4i", 0.258, 0, 0.7454], ["As", "8j", 0.2433, 0.3379, 0.7438]], "relaxed_in": "r²SCAN", "starting_structure": "a calculated one from the Alexandria database"}, "values": {"sites": {"Y1": {"Vzz_1e21_V_per_m2": 2.89, "asymmetry": 0.33}, "Y2": {"Vzz_1e21_V_per_m2": -1.34, "asymmetry": 0.02}, "Y3": {"Vzz_1e21_V_per_m2": -0.4, "asymmetry": 0.21}, "Zr": {"Vzz_1e21_V_per_m2": 0.28, "asymmetry": 0.27, "isotope": "91Zr", "quadrupole_coupling_size_MHz": 1.21, "highest_NQR_line_MHz": 0.357}, "As1": {"Vzz_1e21_V_per_m2": 2.55, "asymmetry": 0.33, "Vzz_axis": "along its bonds to Y and Zr", "isotope": "75As", "quadrupole_coupling_size_MHz": 19.2, "highest_NQR_line_MHz": 9.78}, "As2": {"Vzz_1e21_V_per_m2": 2.26, "asymmetry": 0.2, "Vzz_axis": "along its bonds to Y and Zr", "isotope": "75As", "quadrupole_coupling_size_MHz": 17.0, "highest_NQR_line_MHz": 8.55}}}, "ground_state": {"method": "r²SCAN", "program": "our DFT code", "energy_above_hull_meV_per_atom": 7, "magnetic_order": "none"}, "repeats": [{"of": "a calculation of field gradients", "report": ["Electric field gradients at As, by VASP in r²SCAN, for the crystal at rest. Vzz is the tensor's principal value of largest size, in 10²¹ V/m², and η its asymmetry. C_Q is the size of eQVzz/h, for ⁷⁵As, which has spin 3/2 and Q = +311 mb. Every atom is held where it was in our DFT code's calculation of the field gradients.", "As1: Vzz = +2.53 along its bonds to Y and Zr and η = 0.33, so ⁷⁵As has C_Q = 19.0 MHz and its NQR line at 9.69 MHz.", "As2: Vzz = +2.24 along its bonds to Y and Zr and η = 0.20, so ⁷⁵As has C_Q = 16.9 MHz and its NQR line at 8.48 MHz.", "Of these sites As1 counts, since its gradient is the largest.", "Vzz at other sites: Y1 +2.76, Y2 −1.28, Y3 −0.37, Zr +0.26.", "In our tests in r²SCAN, gradients of over 10²¹ V/m² differed between the two codes by 2.5% in the median, and by 14% or more at one site in ten.", "The number of sites follows from the structure, which the repeat holds, so it isn't checked."]}], "notes_on_the_results": {"notes": ["By Löwdin's projections, As1's p orbital along the axis of Vzz holds 1.34 electrons, and the two across it 1.36 each on average; As2's p orbital along the axis of Vzz holds 1.34 electrons, and the two across it 1.36 each on average. These counts move charge from anions to cations, so they compare only between sites with like neighbours, and to about 0.03 electron. In our tests an imbalance of under 0.2 electron followed the gradient poorly.", "At Y1, Y2, Y3 and Zr, a coarser mesh of k-points may change the gradient by up to a quarter, or by 0.04 × 10²¹ V/m² where it is small."]}, "run_times": {"this_property": ["Our DFT code, r²SCAN single point with electric field gradients, 2 runs (12 atoms): 16 s (288 k-points) and 30 s (9×9×9 k-mesh) on 16 vCPUs (AMD EPYC).", "Our DFT code, r²SCAN single point (12 atoms, 288 k-points): 23 s on 16 vCPUs (AMD EPYC).", "Together these used 18 vCPU-minutes."]}}